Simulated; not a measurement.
{"formula": "C15H16N4O", "space_group": "P-1", "property": "orbital make-up of the electronic states", "method": {"name": "r²SCAN+rVV10, with Löwdin's projections of the states", "program": "our DFT code", "known_error": "In our tests on 61 crystals, our DFT code and VASP agreed within 0.05 eV on a centre and 1 point on a share nine times in ten, but another choice of orbitals often changes a share by 10 to 60% of itself, and typically moves a centre by 0.1 eV, or by 0.3 for an early metal's d and 0.7 for a metal's p."}, "notes": ["Our DFT code projects the states on free atoms' orbitals, made orthogonal by Löwdin's method, and our own script averages over energy, so counts and shares are approximate.", "A shell's centre is the mean energy of the middle 80% of its filled states, over all its element's atoms, and its marks are the means around their 10% and 90% points. Its count includes its share of the bonds, so a formally empty shell has one too.", "What a shell has below the lowest energy that is counted, as in the 2s bands of N, O and F, is left out, so its count can be short.", "Energies are from the valence-band top, and states are counted down to −12 eV. A shell may have gaps between its marks, so its centre is a mean and needn't be a level. Weight in a distant band can pull a mark far out, and the centre too.", "The shares of the highest filled and the lowest empty state are means over any states that are degenerate with them. Those within 0.3 eV can differ, since a flatter band nearby can outweigh that state.", "The rest of the states lies in shells that aren't named, such as most elements' outer s, or in no orbital, as between the atoms.", "The remaining notes are on the crystal's structure and ground state.", "In a crystal of molecules, the gap in r²SCAN+rVV10 was typically 35 to 45% narrower than by G₀W₀ in our tests."], "values": {"filled_shells": {"C 2p": {"electrons_per_atom": 2.8, "centre_eV": -4.76, "lower_mark_eV": -9.0, "upper_mark_eV": -1.3}, "H 1s": {"electrons_per_atom": 0.7, "centre_eV": -5.17, "lower_mark_eV": -9.1, "upper_mark_eV": -3.0}, "O 2p": {"electrons_per_atom": 4.7, "centre_eV": -3.33, "lower_mark_eV": -6.8, "upper_mark_eV": -0.6}, "N 2p": {"electrons_per_atom": 3.2, "centre_eV": -4.78, "lower_mark_eV": -9.8, "upper_mark_eV": -0.9}}, "shares_within_0.3_eV_of_the_valence_band_top_percent": {"C 2p": 49, "N 2p": 35, "O 2p": 15, "the rest": 2}, "shares_within_0.3_eV_of_the_conduction_band_bottom_percent": {"C 2p": 47, "N 2p": 41, "O 2p": 6, "H 1s": 1, "the rest": 5}, "shares_of_the_highest_filled_state_percent": {"C 2p": 49, "N 2p": 36, "O 2p": 14, "the rest": 1}, "shares_of_the_lowest_empty_state_percent": {"C 2p": 49, "N 2p": 35, "O 2p": 9, "H 1s": 1, "the rest": 5}}, "structure": {"cell": {"a": 6.221, "b": 8.366, "c": 13.401, "alpha": 102.95, "beta": 94.24, "gamma": 107.06}, "sites": [["C", "2i", 0.0517, 0.1567, 0.4121], ["C", "2i", 0.0801, 0.875, 0.3353], ["C", "2i", 0.1231, 0.1642, 0.7309], ["C", "2i", 0.1509, 0.8825, 0.6538], ["C", "2i", 0.1584, 0.6059, 0.1355], ["C", "2i", 0.1664, 0.0367, 0.407], ["C", "2i", 0.198, 0.746, 0.3343], ["C", "2i", 0.2189, 0.6303, 0.2424], ["C", "2i", 0.238, 0.0434, 0.7249], ["C", "2i", 0.2873, 0.1216, 0.1633], ["C", "2i", 0.3263, 0.506, 0.2488], ["C", "2i", 0.3254, 0.1978, 0.9946], ["C", "2i", 0.3424, 0.6767, 0.8643], ["C", "2i", 0.3986, 0.2632, 0.1113], ["C", "2i", 0.4262, 0.5006, 0.3479], ["H", "2i", 0.0709, 0.6719, 0.0949], ["H", "2i", 0.1173, 0.2807, 0.4691], ["H", "2i", 0.1027, 0.091, 0.1517], ["H", "2i", 0.1409, 0.1547, 0.9741], ["H", "2i", 0.1943, 0.2908, 0.785], ["H", "2i", 0.2423, 0.7896, 0.6485], ["H", "2i", 0.2699, 0.5817, 0.9067], ["H", "2i", 0.2807, 0.7868, 0.8891], ["H", "2i", 0.3231, 0.065, 0.4586], ["H", "2i", 0.2845, 0.6218, 0.7815], ["H", "2i", 0.3483, 0.1596, 0.246], ["H", "2i", 0.3275, 0.0047, 0.1284], ["H", "2i", 0.3977, 0.076, 0.7751], ["H", "2i", 0.3848, 0.0873, 0.9677], ["H", "2i", 0.3999, 0.2961, 0.9548], ["H", "2i", 0.4401, 0.6178, 0.5018], ["O", "2i", 0.4654, 0.5948, 0.6323], ["N", "2i", 0.2179, 0.4763, 0.0817], ["N", "2i", 0.2843, 0.739, 0.4246], ["N", "2i", 0.3195, 0.415, 0.1499], ["N", "2i", 0.3912, 0.6218, 0.4273]], "relaxed_in": "r²SCAN+rVV10", "starting_structure": "a measured one from the Crystallography Open Database"}, "ground_state": {"method": "r²SCAN+rVV10", "program": "our DFT code", "energy_above_hull_meV_per_atom": 197, "magnetic_order": "none"}, "notes_on_the_results": {"notes": ["The remaining notes are on the crystal's structure and ground state.", "Its volume ends 6% smaller than in the measured structure from which it began. The calculation leaves out thermal and zero-point expansion."]}, "run_times": {"this_property": ["Our DFT code, r²SCAN+rVV10 single point with density of states (72 atoms, 60 k-points, 350-point k-mesh for the density of states): 8.7 min on 16 vCPUs (Intel Xeon)."]}}